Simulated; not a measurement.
{"formula": "KNH2", "space_group": "P2_1/m", "property": "effective masses", "method": {"name": "r²SCAN+rVV10 without spin–orbit coupling or phonons, as the bare bands' conductivity masses, averaged over each edge's carriers at 300 K", "program": "The DFT code and BoltzTraP2 26.3.1", "known_error": "In our tests against HSE06 with spin–orbit coupling, r²SCAN's mean masses were 8% off for the electrons of 12 semiconductors and 13% off for the holes of nine, which were mostly too light."}, "notes": ["The layers lie in the ab plane.", "A carrier's mass is the harmonic mean over directions.", "The distance to the next band is the least at one k-point, among the states within 0.1 eV of the edge.", "Values are capped at 50 mₑ. A heavier mass is only rough, and the interpolation's noise can make it far too light.", "Coordinates of k are in the reciprocal axes of the conventional cell.", "The remaining notes are on the crystal's structure and ground state.", "The gap in r²SCAN+rVV10 is typically 20 to 30% too narrow, by our tests."], "caution": "The crystal's structure or ground state is in some doubt; see the notes after the results.", "structure": {"cell": {"a": 4.508, "b": 3.71, "c": 6.1, "beta": 95.49}, "sites": [["K", "2e", 0.2229, 0.25, 0.3088], ["N", "2e", 0.275, 0.25, 0.7665], ["H", "4f", 0.3028, 0.0377, 0.874]], "relaxed_in": "r²SCAN+rVV10", "starting_structure": "a measured one from the Crystallography Open Database"}, "values": {"electron_mass_mₑ": 0.45, "electron_masses_by_direction_mₑ": {"along a": 0.4, "normal to the ab plane": 0.47, "along b": 0.51}, "electron_mass_within_layers_mₑ": 0.45, "electron_density_of_states_mass_mₑ": 0.45, "effective_density_of_conduction_states_at_300_K_per_cm3": 7.6e+18, "conduction_bottom_at": "Γ", "distance_to_the_next_conduction_band_eV": 1.77, "hole_mass_mₑ": 1.9, "hole_masses_by_direction_mₑ": {"along a": 0.78, "along b": 3.6, "normal to the ab plane": "over 50"}, "hole_mass_within_layers_mₑ": 1.3, "hole_density_of_states_mass_mₑ": 4.6, "effective_density_of_valence_states_at_300_K_per_cm3": 2.5e+20, "valence_top_at": "zone-boundary point k = (0, 0, 0.5)", "distance_to_the_next_valence_band_eV": 0.24}, "ground_state": {"method": "r²SCAN+rVV10", "program": "dft", "energy_above_hull_meV_per_atom": 0, "magnetic_order": "none"}, "notes_on_the_results": {"notes": ["The valence band comes within 0.02 eV of its top at Γ too.", "Holes, whose edge lies at the zone-boundary point k = (0, 0, 0.5): 0.78 mₑ along a, 3.57 along b and 240 normal to the ab plane, with a harmonic mean of 1.92. Within the layers the mass runs from 0.78 mₑ along a to 3.57 along b, with a harmonic mean of 1.28. Their band comes within 0.02 eV of that edge at Γ, where the gap counts as direct. Their density-of-states mass, with all bands and valleys, is 4.63 mₑ. At the edge's own wavevector, the next band lies 0.37 eV lower. Among the states within 0.1 eV of the edge, that vertical distance falls to about 0.24 eV.", "The remaining notes are on the crystal's structure and ground state.", "Its volume ends 8% smaller than in the measured structure from which it began. The calculation leaves out thermal and zero-point expansion.", "Learned potentials relaxed some other structures of this formula and put them higher, and DFT didn't calculate them, so one may still be lower."]}, "run_times": {"this_property": ["r²SCAN+rVV10 single point with band energies (8 atoms, 90 k-points, bands at 144 k-points): 9 s on 4 vCPUs (AMD EPYC).", "r²SCAN+rVV10 single point with band energies, 4 runs (8 atoms, 90 k-points): from 5 s (bands at 320 k-points) to 7 s (bands at 286 k-points) on 16 vCPUs (AMD EPYC), summing to 24 s.", "BoltzTraP2, band interpolation and Boltzmann transport (8 atoms, 3 bands, 660 irreducible k-points): 13 s on 4 vCPUs (Intel Xeon).", "Together these used 7.9 vCPU-minutes."]}}